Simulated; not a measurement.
{"material": "amorphous B₀.₈Y₀.₂O₁.₅ on 4H-SiC", "family": "amorphous insulators on GaN and silicon carbide", "design": {"channel": "4H-SiC", "host": "B", "guest": "Y", "share": 0.2, "nitrogen": 0}, "what": "one periodic stack of amorphous B₀.₈Y₀.₂O₁.₅ and 4H-SiC(0001), with two interfaces", "formula": "Y9B37C120H24O81Si120", "method": "Quenched from the melt with the learned potential PET-MAD, and partly relaxed in r²SCAN with the channel's inner planes held. The barriers use this stack's line-up, HSE06 edges for the channel, and dielectric-dependent PBE0 edges for the vibrating glass. The channel is two mirrored halves, whose backs are capped with hydrogen and face each other across a gap.", "check_against_measurements": {"summary": "Barriers for holes were compared with 18 photoemission values from three groups, mostly of simple oxides on GaN. A change of insulator within one group's values was 0.63 eV off, against 1.03 eV for predicting no change, but among the metal oxides alone it was hardly better than predicting no change. Barriers for electrons failed the same check (1.6 eV off, no better than no change), and oxynitrides, the interface's own dipole and the other properties are unchecked.", "properties": {"barrier for holes": {"bar": "missed, with an error in a change of 0.63 eV, where 0.5 was allowed and predicting no change gives 1.03", "least_change_taken_as_resolved": "0.65 eV"}}, "failed": {"barrier for electrons": "an error in a change of 1.63 eV, against a bar of 0.50 and 1.60 for predicting no change"}}, "known_limit": "Against 12 measured cases on GaN and SiC, ten of this method's conduction edges were within about 0.8 eV, as often high as low. MgO's was about 3 eV too low, and that of an oxide of Al and Ti 1.5 eV too high. So a change in the barrier for electrons between insulators was no better than predicting none.", "caveats": ["By our own rule, a cell is partly crystallised if its cations' strongest Bragg peak is over half a perfect crystal's. Glassy ones have 0.15 to 0.4 of it, and some lie between.", "The hybrid's gaps of these glasses can miss those of real films by about 2 eV either way. Silica's is 9.9 eV against a measured 8.9 (Afanas'ev and Stesmans, 2000), and MgO's barriers on GaN are 2.3 eV for holes and 0.1 for electrons, against a measured 1.2 and 2.8 (Supardan and colleagues, 2019)."], "quench_ps": 13.8, "partly_crystallised": false, "strongest_bragg_peak_of_the_cations": 0.145, "barriers_ev": {"electrons": 2.688, "holes": 2.607}, "r2scan_gap_at_one_k_point_ev": 3.003, "largest_force_left_ev_angstrom": 0.465, "structure_from_learned_potential": {"lattice_angstrom": [[9.228, 5.328, 0.0], [-9.228, 5.328, 0.0], [0.0, 0.0, 45.405]], "sites_fractional": [["Si", 0.0003, 0.5067, 0.6032], ["Si", 0.17, 0.8416, 0.604], ["Si", 0.996, 0.0008, 0.6024], ["Si", 0.1688, 0.3359, 0.6044], ["Si", 0.3309, 0.6694, 0.6055], ["Si", 0.3323, 0.1644, 0.6035], ["Si", 0.5076, 0.5036, 0.6047], ["Si", 0.6654, 0.8342, 0.605], ["Si", 0.5044, 0.0038, 0.6021], ["Si", 0.667, 0.3254, 0.6038], ["Si", 0.8298, 0.6649, 0.6027], ["Si", 0.8387, 0.1639, 0.6018], ["C", 0.1683, 0.6729, 0.59], ["C", 0.3361, 0.0025, 0.589], ["C", 0.1669, 0.168, 0.5901], ["C", 0.3374, 0.5029, 0.5919], ["C", 0.4985, 0.8333, 0.5906], ["C", 0.5007, 0.3324, 0.5913], ["C", 0.6664, 0.6687, 0.5894], ["C", 0.8312, 0.9965, 0.5881], ["C", 0.6723, 0.1663, 0.5885], ["C", 0.8291, 0.4973, 0.5896], ["C", 0.9993, 0.8334, 0.5906], ["C", 0.0035, 0.3376, 0.5904], ["Si", 0.1675, 0.6684, 0.5484], ["Si", 0.3337, 0.0001, 0.5478], ["Si", 0.1667, 0.1672, 0.5482], ["Si", 0.3344, 0.5009, 0.549], ["Si", 0.4995, 0.8329, 0.5486], ["Si", 0.5001, 0.3333, 0.5486], ["Si", 0.6662, 0.6671, 0.5481], ["Si", 0.8323, 0.9987, 0.5475], ["Si", 0.6679, 0.1667, 0.5475], ["Si", 0.8321, 0.499, 0.5481], ["Si", 0.9997, 0.8331, 0.5483], ["Si", 0.0008, 0.3343, 0.5483], ["C", 0.1667, 0.5, 0.5344], ["C", 0.3333, 0.8333, 0.5344], ["C", 0.1667, 1.0, 0.5344], ["C", 0.3333, 0.3333, 0.5344], ["C", 0.5, 0.6667, 0.5344], ["C", 0.5, 0.1667, 0.5344], ["C", 0.6667, 0.5, 0.5344], ["C", 0.8333, 0.8333, 0.5344], ["C", 0.6667, 1.0, 0.5344], ["C", 0.8333, 0.3333, 0.5344], ["C", 0.0, 0.6667, 0.5344], ["C", 0.0, 0.1667, 0.5344], ["Si", 0.1667, 0.5, 0.4926], ["Si", 0.3333, 0.8333, 0.4926], ["Si", 0.1667, 1.0, 0.4926], ["Si", 0.3333, 0.3333, 0.4926], ["Si", 0.5, 0.6667, 0.4926], ["Si", 0.5, 0.1667, 0.4926], ["Si", 0.6667, 0.5, 0.4926], ["Si", 0.8333, 0.8333, 0.4926], ["Si", 0.6667, 1.0, 0.4926], ["Si", 0.8333, 0.3333, 0.4926], ["Si", 0.0, 0.6667, 0.4926], ["Si", 0.0, 0.1667, 0.4926], ["C", 0.1667, 0.6667, 0.4788], ["C", 0.3333, 0.0, 0.4788], ["C", 0.1667, 0.1667, 0.4788], ["C", 0.3333, 0.5, 0.4788], ["C", 0.5, 0.8333, 0.4788], ["C", 0.5, 0.3333, 0.4788], ["C", 0.6667, 0.6667, 0.4788], ["C", 0.8333, 0.0, 0.4788], ["C", 0.6667, 0.1667, 0.4788], ["C", 0.8333, 0.5, 0.4788], ["C", 0.0, 0.8333, 0.4788], ["C", 0.0, 0.3333, 0.4788], ["Si", 0.1667, 0.6667, 0.4372], ["Si", 0.3333, 0.0, 0.4372], ["Si", 0.1667, 0.1667, 0.4372], ["Si", 0.3333, 0.5, 0.4372], ["Si", 0.5, 0.8333, 0.4372], ["Si", 0.5, 0.3333, 0.4372], ["Si", 0.6667, 0.6667, 0.4372], ["Si", 0.8333, 0.0, 0.4372], ["Si", 0.6667, 0.1667, 0.4372], ["Si", 0.8333, 0.5, 0.4372], ["Si", 0.0, 0.8333, 0.4372], ["Si", 0.0, 0.3333, 0.4372], ["C", 1.0, 0.5, 0.4234], ["C", 0.1667, 0.8333, 0.4234], ["C", 0.0, 0.0, 0.4234], ["C", 0.1667, 0.3333, 0.4234], ["C", 0.3333, 0.6667, 0.4234], ["C", 0.3333, 0.1667, 0.4234], ["C", 0.5, 0.5, 0.4234], ["C", 0.6667, 0.8333, 0.4234], ["C", 0.5, 1.0, 0.4234], ["C", 0.6667, 0.3333, 0.4234], ["C", 0.8333, 0.6667, 0.4234], ["C", 0.8333, 0.1667, 0.4234], ["Si", 1.0, 0.5, 0.3817], ["Si", 0.1667, 0.8333, 0.3817], ["Si", 0.0, 0.0, 0.3817], ["Si", 0.1667, 0.3333, 0.3817], ["Si", 0.3333, 0.6667, 0.3817], ["Si", 0.3333, 0.1667, 0.3817], ["Si", 0.5, 0.5, 0.3817], ["Si", 0.6667, 0.8333, 0.3817], ["Si", 0.5, 1.0, 0.3817], ["Si", 0.6667, 0.3333, 0.3817], ["Si", 0.8333, 0.6667, 0.3817], ["Si", 0.8333, 0.1667, 0.3817], ["C", 0.1667, 0.6667, 0.3678], ["C", 0.3333, 0.0, 0.3678], ["C", 0.1667, 0.1667, 0.3678], ["C", 0.3333, 0.5, 0.3678], ["C", 0.5, 0.8333, 0.3678], ["C", 0.5, 0.3333, 0.3678], ["C", 0.6667, 0.6667, 0.3678], ["C", 0.8333, 0.0, 0.3678], ["C", 0.6667, 0.1667, 0.3678], ["C", 0.8333, 0.5, 0.3678], ["C", 0.0, 0.8333, 0.3678], ["C", 0.0, 0.3333, 0.3678], ["H", 0.1667, 0.6667, 0.3443], ["H", 0.3333, 0.0, 0.3443], ["H", 0.1667, 0.1667, 0.3443], ["H", 0.3333, 0.5, 0.3443], ["H", 0.5, 0.8333, 0.3443], ["H", 0.5, 0.3333, 0.3443], ["H", 0.6667, 0.6667, 0.3443], ["H", 0.8333, 0.0, 0.3443], ["H", 0.6667, 0.1667, 0.3443], ["H", 0.8333, 0.5, 0.3443], ["H", 0.0, 0.8333, 0.3443], ["H", 0.0, 0.3333, 0.3443], ["Si", 0.004, 0.4994, 0.9993], ["Si", 0.1677, 0.8401, 0.9981], ["Si", 0.9963, 0.0022, 0.9989], ["Si", 0.1628, 0.3383, 0.9998], ["Si", 0.3385, 0.6789, 0.9985], ["Si", 0.335, 0.1723, 0.0003], ["Si", 0.4994, 0.5032, 0.0017], ["Si", 0.666, 0.8343, 0.0033], ["Si", 0.4985, 0.0012, 0.0009], ["Si", 0.6582, 0.33, 0.0], ["Si", 0.8325, 0.6683, 0.0007], ["Si", 0.8278, 0.17, 0.9978], ["C", 0.1674, 0.6716, 0.0126], ["C", 0.3318, 0.0033, 0.0139], ["C", 0.165, 0.1697, 0.0123], ["C", 0.3328, 0.5058, 0.0127], ["C", 0.5019, 0.837, 0.0151], ["C", 0.4986, 0.3378, 0.015], ["C", 0.667, 0.6682, 0.0158], ["C", 0.8318, 0.0035, 0.0132], ["C", 0.6637, 0.1683, 0.0142], ["C", 0.833, 0.4995, 0.0115], ["C", 0.9991, 0.8358, 0.0128], ["C", 0.9964, 0.3326, 0.0143], ["Si", 0.167, 0.6678, 0.0547], ["Si", 0.3328, 0.0003, 0.0553], ["Si", 0.1662, 0.1671, 0.0548], ["Si", 0.333, 0.5013, 0.055], ["Si", 0.5001, 0.8337, 0.0561], ["Si", 0.4998, 0.3338, 0.056], ["Si", 0.6668, 0.6669, 0.0566], ["Si", 0.8333, 0.0012, 0.0553], ["Si", 0.6664, 0.167, 0.0554], ["Si", 0.8335, 0.4995, 0.0547], ["Si", 0.0001, 0.8339, 0.055], ["Si", 0.999, 0.3329, 0.0554], ["C", 0.1667, 0.5, 0.0692], ["C", 0.3333, 0.8333, 0.0692], ["C", 0.1667, 1.0, 0.0692], ["C", 0.3333, 0.3333, 0.0692], ["C", 0.5, 0.6667, 0.0692], ["C", 0.5, 0.1667, 0.0692], ["C", 0.6667, 0.5, 0.0692], ["C", 0.8333, 0.8333, 0.0692], ["C", 0.6667, 1.0, 0.0692], ["C", 0.8333, 0.3333, 0.0692], ["C", 0.0, 0.6667, 0.0692], ["C", 0.0, 0.1667, 0.0692], ["Si", 0.1667, 0.5, 0.1109], ["Si", 0.3333, 0.8333, 0.1109], ["Si", 0.1667, 1.0, 0.1109], ["Si", 0.3333, 0.3333, 0.1109], ["Si", 0.5, 0.6667, 0.1109], ["Si", 0.5, 0.1667, 0.1109], ["Si", 0.6667, 0.5, 0.1109], ["Si", 0.8333, 0.8333, 0.1109], ["Si", 0.6667, 1.0, 0.1109], ["Si", 0.8333, 0.3333, 0.1109], ["Si", 0.0, 0.6667, 0.1109], ["Si", 0.0, 0.1667, 0.1109], ["C", 0.1667, 0.6667, 0.1248], ["C", 0.3333, 0.0, 0.1248], ["C", 0.1667, 0.1667, 0.1248], ["C", 0.3333, 0.5, 0.1248], ["C", 0.5, 0.8333, 0.1248], ["C", 0.5, 0.3333, 0.1248], ["C", 0.6667, 0.6667, 0.1248], ["C", 0.8333, 0.0, 0.1248], ["C", 0.6667, 0.1667, 0.1248], ["C", 0.8333, 0.5, 0.1248], ["C", 0.0, 0.8333, 0.1248], ["C", 0.0, 0.3333, 0.1248], ["Si", 0.1667, 0.6667, 0.1664], ["Si", 0.3333, 0.0, 0.1664], ["Si", 0.1667, 0.1667, 0.1664], ["Si", 0.3333, 0.5, 0.1664], ["Si", 0.5, 0.8333, 0.1664], ["Si", 0.5, 0.3333, 0.1664], ["Si", 0.6667, 0.6667, 0.1664], ["Si", 0.8333, 0.0, 0.1664], ["Si", 0.6667, 0.1667, 0.1664], ["Si", 0.8333, 0.5, 0.1664], ["Si", 0.0, 0.8333, 0.1664], ["Si", 0.0, 0.3333, 0.1664], ["C", 1.0, 0.5, 0.1801], ["C", 0.1667, 0.8333, 0.1801], ["C", 0.0, 0.0, 0.1801], ["C", 0.1667, 0.3333, 0.1801], ["C", 0.3333, 0.6667, 0.1801], ["C", 0.3333, 0.1667, 0.1801], ["C", 0.5, 0.5, 0.1801], ["C", 0.6667, 0.8333, 0.1801], ["C", 0.5, 1.0, 0.1801], ["C", 0.6667, 0.3333, 0.1801], ["C", 0.8333, 0.6667, 0.1801], ["C", 0.8333, 0.1667, 0.1801], ["Si", 1.0, 0.5, 0.2218], ["Si", 0.1667, 0.8333, 0.2218], ["Si", 0.0, 0.0, 0.2218], ["Si", 0.1667, 0.3333, 0.2218], ["Si", 0.3333, 0.6667, 0.2218], ["Si", 0.3333, 0.1667, 0.2218], ["Si", 0.5, 0.5, 0.2218], ["Si", 0.6667, 0.8333, 0.2218], ["Si", 0.5, 1.0, 0.2218], ["Si", 0.6667, 0.3333, 0.2218], ["Si", 0.8333, 0.6667, 0.2218], ["Si", 0.8333, 0.1667, 0.2218], ["C", 0.1667, 0.6667, 0.2357], ["C", 0.3333, 0.0, 0.2357], ["C", 0.1667, 0.1667, 0.2357], ["C", 0.3333, 0.5, 0.2357], ["C", 0.5, 0.8333, 0.2357], ["C", 0.5, 0.3333, 0.2357], ["C", 0.6667, 0.6667, 0.2357], ["C", 0.8333, 0.0, 0.2357], ["C", 0.6667, 0.1667, 0.2357], ["C", 0.8333, 0.5, 0.2357], ["C", 0.0, 0.8333, 0.2357], ["C", 0.0, 0.3333, 0.2357], ["H", 0.1667, 0.6667, 0.2593], ["H", 0.3333, 0.0, 0.2593], ["H", 0.1667, 0.1667, 0.2593], ["H", 0.3333, 0.5, 0.2593], ["H", 0.5, 0.8333, 0.2593], ["H", 0.5, 0.3333, 0.2593], ["H", 0.6667, 0.6667, 0.2593], ["H", 0.8333, 0.0, 0.2593], ["H", 0.6667, 0.1667, 0.2593], ["H", 0.8333, 0.5, 0.2593], ["H", 0.0, 0.8333, 0.2593], ["H", 0.0, 0.3333, 0.2593], ["B", 0.2893, 0.4925, 0.7634], ["O", 0.2723, 0.4025, 0.7403], ["O", 0.7699, 0.2394, 0.7585], ["B", 0.0254, 0.2858, 0.8337], ["O", 0.0192, 0.8313, 0.7516], ["O", 0.5464, 0.4687, 0.7479], ["O", 0.0222, 0.2972, 0.7295], ["O", 0.5217, 0.0284, 0.6379], ["O", 0.7742, 0.4409, 0.9084], ["B", 0.6504, 0.7588, 0.7317], ["O", 0.1715, 0.9472, 0.9137], ["O", 0.5042, 0.3893, 0.826], ["B", 0.3838, 0.28, 0.813], ["B", 0.3941, 0.7349, 0.8269], ["B", 0.6826, 0.5691, 0.6536], ["B", 0.2948, 0.7006, 0.7766], ["O", 0.1915, 0.7653, 0.8568], ["O", 0.8084, 0.6513, 0.6388], ["O", 0.7161, 0.3981, 0.7194], ["B", 0.8288, 0.2378, 0.8693], ["B", 0.9514, 0.6851, 0.7453], ["Y", 0.9685, 0.9089, 0.7081], ["B", 0.9084, 0.0699, 0.6526], ["O", 0.1115, 0.8866, 0.8252], ["O", 0.7567, 0.6088, 0.8718], ["O", 0.4897, 0.9859, 0.9656], ["Y", 0.6184, 0.9008, 0.6831], ["O", 0.2085, 0.1168, 0.8757], ["O", 0.1802, 0.8815, 0.6399], ["O", 0.6222, 0.3058, 0.9646], ["O", 0.6635, 0.7952, 0.9652], ["O", 0.3835, 0.0201, 0.7601], ["O", 0.998, 0.5359, 0.6372], ["B", 0.4835, 0.2316, 0.9491], ["O", 0.0792, 0.2282, 0.8545], ["O", 0.3187, 0.1429, 0.6399], ["O", 0.3153, 0.6635, 0.641], ["Y", 0.7288, 0.8466, 0.8038], ["O", 0.7439, 0.0258, 0.7811], ["B", 0.2377, 0.0128, 0.6542], ["O", 0.4896, 0.198, 0.9218], ["O", 0.1574, 0.3591, 0.9642], ["O", 0.9851, 0.0122, 0.6384], ["O", 0.3627, 0.7156, 0.9636], ["O", 0.5589, 0.8823, 0.9291], ["O", 0.8527, 0.1453, 0.6374], ["O", 0.4065, 0.2196, 0.7091], ["B", 0.1542, 0.3458, 0.7211], ["O", 0.6856, 0.5404, 0.6826], ["B", 0.6648, 0.6567, 0.9629], ["B", 0.6134, 0.1561, 0.6532], ["B", 0.1346, 0.36, 0.6671], ["O", 0.9225, 0.301, 0.8941], ["O", 0.3816, 0.2374, 0.7848], ["O", 0.1668, 0.0903, 0.7292], ["O", 0.3324, 0.6566, 0.8523], ["O", 0.873, 0.824, 0.8417], ["B", 0.825, 0.6669, 0.8426], ["O", 0.8933, 0.056, 0.6818], ["O", 0.1325, 0.4605, 0.9206], ["O", 0.0248, 0.4901, 0.9635], ["Y", 0.9243, 0.4123, 0.7907], ["B", 0.2239, 0.8907, 0.9342], ["O", 0.9827, 0.9866, 0.8024], ["O", 0.6547, 0.1363, 0.6799], ["B", 0.9912, 0.9049, 0.8237], ["O", 0.4147, 0.5439, 0.7796], ["O", 0.8056, 0.9475, 0.9255], ["B", 0.1471, 0.0507, 0.9021], ["Y", 0.5642, 0.2703, 0.7546], ["B", 0.0522, 0.4283, 0.8958], ["B", 0.7981, 0.5234, 0.7019], ["O", 0.3567, 0.1917, 0.9648], ["O", 0.7632, 0.8847, 0.7231], ["O", 0.0799, 0.3509, 0.8082], ["O", 0.0972, 0.5226, 0.873], ["O", 0.3952, 0.817, 0.6833], ["O", 0.7209, 0.6051, 0.8189], ["Y", 0.1832, 0.0234, 0.7768], ["B", 0.1026, 0.4344, 0.9496], ["O", 0.2552, 0.2053, 0.8276], ["O", 0.5414, 0.6793, 0.7126], ["O", 0.5875, 0.0162, 0.7412], ["O", 0.8937, 0.4946, 0.6846], ["O", 0.5428, 0.5116, 0.6413], ["Y", 0.8408, 0.29, 0.7066], ["B", 0.2861, 0.7133, 0.6684], ["O", 0.2946, 0.7324, 0.8054], ["O", 0.178, 0.3351, 0.6406], ["O", 0.0483, 0.0819, 0.9142], ["O", 0.2117, 0.3551, 0.6918], ["B", 0.7065, 0.0907, 0.7617], ["O", 0.6452, 0.7125, 0.7613], ["B", 0.6413, 0.4552, 0.814], ["O", 0.1636, 0.8576, 0.9627], ["B", 0.2676, 0.1149, 0.7079], ["O", 0.7966, 0.6671, 0.9644], ["O", 0.3793, 0.795, 0.7554], ["O", 0.1492, 0.6451, 0.6794], ["B", 0.0842, 0.7612, 0.841], ["O", 0.5346, 0.534, 0.9653], ["O", 0.2069, 0.5564, 0.767], ["B", 0.7669, 0.5224, 0.8899], ["B", 0.6752, 0.8821, 0.9386], ["Y", 0.4619, 0.4465, 0.7022], ["O", 0.8148, 0.1705, 0.9628], ["O", 0.9847, 0.9992, 0.9633], ["B", 0.1833, 0.1894, 0.8538], ["O", 0.6645, 0.8368, 0.6404], ["O", 0.692, 0.1545, 0.8759], ["O", 0.5341, 0.8014, 0.822], ["O", 0.8891, 0.272, 0.841], ["B", 0.4453, 0.942, 0.7526], ["B", 0.4259, 0.8529, 0.9465], ["B", 0.2086, 0.6472, 0.8622], ["O", 0.3256, 0.8572, 0.9265], ["B", 0.5337, 0.5665, 0.7635], ["O", 0.8761, 0.6622, 0.7179], ["B", 0.0219, 0.5284, 0.6675], ["B", 0.9477, 0.0103, 0.9352], ["O", 0.6933, 0.3844, 0.7979], ["Y", 0.6924, 0.197, 0.9228], ["O", 0.025, 0.3851, 0.672], ["O", 0.6586, 0.2908, 0.6398], ["O", 0.9479, 0.6429, 0.8391], ["O", 0.9557, 0.5835, 0.7614], ["O", 0.2037, 0.0136, 0.6838]]}, "structure_after_r2scan": {"lattice_angstrom": [[9.228, 5.328, 0.0], [-9.228, 5.328, 0.0], [0.0, 0.0, 45.405]], "sites_fractional": [["Si", 0.0007, 0.5059, 0.6025], ["Si", 0.1683, 0.8397, 0.6034], ["Si", 0.9948, 0.0003, 0.603], ["Si", 0.1705, 0.3356, 0.6047], ["Si", 0.3301, 0.668, 0.6052], ["Si", 0.3303, 0.1623, 0.6035], ["Si", 0.5073, 0.5026, 0.6045], ["Si", 0.6644, 0.8333, 0.6055], ["Si", 0.5003, 0.0007, 0.6014], ["Si", 0.6652, 0.3223, 0.6044], ["Si", 0.8301, 0.6644, 0.6023], ["Si", 0.8382, 0.1639, 0.6022], ["C", 0.1682, 0.6721, 0.5895], ["C", 0.3339, 0.0012, 0.5885], ["C", 0.1657, 0.1669, 0.5904], ["C", 0.3373, 0.5022, 0.5918], ["C", 0.4978, 0.8318, 0.5906], ["C", 0.4997, 0.3307, 0.5916], ["C", 0.6662, 0.6685, 0.5894], ["C", 0.8304, 0.9964, 0.5886], ["C", 0.6709, 0.1643, 0.5887], ["C", 0.8282, 0.4953, 0.5898], ["C", 0.9983, 0.8334, 0.5905], ["C", 0.0037, 0.3366, 0.5906], ["Si", 0.1677, 0.6685, 0.5482], ["Si", 0.3332, 0.9998, 0.5476], ["Si", 0.1664, 0.1668, 0.5484], ["Si", 0.3344, 0.5007, 0.549], ["Si", 0.4995, 0.8326, 0.5486], ["Si", 0.5, 0.3328, 0.5488], ["Si", 0.6662, 0.6674, 0.5482], ["Si", 0.8321, 0.9986, 0.5478], ["Si", 0.6679, 0.1665, 0.5477], ["Si", 0.8314, 0.4983, 0.5482], ["Si", 0.9995, 0.8332, 0.5483], ["Si", 0.001, 0.3339, 0.5484], ["C", 0.1667, 0.5, 0.5344], ["C", 0.3333, 0.8333, 0.5344], ["C", 0.1667, 1.0, 0.5344], ["C", 0.3333, 0.3333, 0.5344], ["C", 0.5, 0.6667, 0.5344], ["C", 0.5, 0.1667, 0.5344], ["C", 0.6667, 0.5, 0.5344], ["C", 0.8333, 0.8333, 0.5344], ["C", 0.6667, 1.0, 0.5344], ["C", 0.8333, 0.3333, 0.5344], ["C", 0.0, 0.6667, 0.5344], ["C", 0.0, 0.1667, 0.5344], ["Si", 0.1667, 0.5, 0.4926], ["Si", 0.3333, 0.8333, 0.4926], ["Si", 0.1667, 1.0, 0.4926], ["Si", 0.3333, 0.3333, 0.4926], ["Si", 0.5, 0.6667, 0.4926], ["Si", 0.5, 0.1667, 0.4926], ["Si", 0.6667, 0.5, 0.4926], ["Si", 0.8333, 0.8333, 0.4926], ["Si", 0.6667, 1.0, 0.4926], ["Si", 0.8333, 0.3333, 0.4926], ["Si", 0.0, 0.6667, 0.4926], ["Si", 0.0, 0.1667, 0.4926], ["C", 0.1667, 0.6667, 0.4788], ["C", 0.3333, 0.0, 0.4788], ["C", 0.1667, 0.1667, 0.4788], ["C", 0.3333, 0.5, 0.4788], ["C", 0.5, 0.8333, 0.4788], ["C", 0.5, 0.3333, 0.4788], ["C", 0.6667, 0.6667, 0.4788], ["C", 0.8333, 0.0, 0.4788], ["C", 0.6667, 0.1667, 0.4788], ["C", 0.8333, 0.5, 0.4788], ["C", 0.0, 0.8333, 0.4788], ["C", 0.0, 0.3333, 0.4788], ["Si", 0.1667, 0.6667, 0.4372], ["Si", 0.3333, 0.0, 0.4372], ["Si", 0.1667, 0.1667, 0.4372], ["Si", 0.3333, 0.5, 0.4372], ["Si", 0.5, 0.8333, 0.4372], ["Si", 0.5, 0.3333, 0.4372], ["Si", 0.6667, 0.6667, 0.4372], ["Si", 0.8333, 0.0, 0.4372], ["Si", 0.6667, 0.1667, 0.4372], ["Si", 0.8333, 0.5, 0.4372], ["Si", 0.0, 0.8333, 0.4372], ["Si", 0.0, 0.3333, 0.4372], ["C", 1.0, 0.5, 0.4234], ["C", 0.1667, 0.8333, 0.4234], ["C", 0.0, 0.0, 0.4234], ["C", 0.1667, 0.3333, 0.4234], ["C", 0.3333, 0.6667, 0.4234], ["C", 0.3333, 0.1667, 0.4234], ["C", 0.5, 0.5, 0.4234], ["C", 0.6667, 0.8333, 0.4234], ["C", 0.5, 1.0, 0.4234], ["C", 0.6667, 0.3333, 0.4234], ["C", 0.8333, 0.6667, 0.4234], ["C", 0.8333, 0.1667, 0.4234], ["Si", 1.0, 0.5, 0.3817], ["Si", 0.1667, 0.8333, 0.3817], ["Si", 0.0, 0.0, 0.3817], ["Si", 0.1667, 0.3333, 0.3817], ["Si", 0.3333, 0.6667, 0.3817], ["Si", 0.3333, 0.1667, 0.3817], ["Si", 0.5, 0.5, 0.3817], ["Si", 0.6667, 0.8333, 0.3817], ["Si", 0.5, 1.0, 0.3817], ["Si", 0.6667, 0.3333, 0.3817], ["Si", 0.8333, 0.6667, 0.3817], ["Si", 0.8333, 0.1667, 0.3817], ["C", 0.1667, 0.6667, 0.3678], ["C", 0.3333, 0.0, 0.3678], ["C", 0.1667, 0.1667, 0.3678], ["C", 0.3333, 0.5, 0.3678], ["C", 0.5, 0.8333, 0.3678], ["C", 0.5, 0.3333, 0.3678], ["C", 0.6667, 0.6667, 0.3678], ["C", 0.8333, 0.0, 0.3678], ["C", 0.6667, 0.1667, 0.3678], ["C", 0.8333, 0.5, 0.3678], ["C", 0.0, 0.8333, 0.3678], ["C", 0.0, 0.3333, 0.3678], ["H", 0.1667, 0.6667, 0.3443], ["H", 0.3333, 0.0, 0.3443], ["H", 0.1667, 0.1667, 0.3443], ["H", 0.3333, 0.5, 0.3443], ["H", 0.5, 0.8333, 0.3443], ["H", 0.5, 0.3333, 0.3443], ["H", 0.6667, 0.6667, 0.3443], ["H", 0.8333, 0.0, 0.3443], ["H", 0.6667, 0.1667, 0.3443], ["H", 0.8333, 0.5, 0.3443], ["H", 0.0, 0.8333, 0.3443], ["H", 0.0, 0.3333, 0.3443], ["Si", 0.0037, 0.497, 0.9991], ["Si", 0.1676, 0.8347, 0.9987], ["Si", 0.9975, 0.0001, 0.9985], ["Si", 0.1621, 0.336, 0.9991], ["Si", 0.339, 0.6746, 0.9989], ["Si", 0.3348, 0.1694, 0.0001], ["Si", 0.4991, 0.4999, 0.0015], ["Si", 0.6665, 0.8318, 0.0034], ["Si", 0.4985, 0.998, 0.001], ["Si", 0.6579, 0.3267, 0.9995], ["Si", 0.8334, 0.6657, 0.0006], ["Si", 0.8272, 0.166, 0.9975], ["C", 0.1676, 0.6678, 0.0128], ["C", 0.3318, 0.0006, 0.0138], ["C", 0.1651, 0.168, 0.0119], ["C", 0.3324, 0.5021, 0.0125], ["C", 0.5023, 0.8344, 0.0152], ["C", 0.4987, 0.335, 0.0148], ["C", 0.6672, 0.6658, 0.0158], ["C", 0.8328, 0.001, 0.013], ["C", 0.6639, 0.1657, 0.014], ["C", 0.8327, 0.4968, 0.0113], ["C", 0.9997, 0.8338, 0.0126], ["C", 0.9958, 0.3299, 0.014], ["Si", 0.167, 0.6668, 0.0547], ["Si", 0.3329, 0.0, 0.0552], ["Si", 0.1661, 0.1669, 0.0546], ["Si", 0.3328, 0.5004, 0.0549], ["Si", 0.5003, 0.8335, 0.0561], ["Si", 0.4998, 0.3334, 0.0558], ["Si", 0.6668, 0.6664, 0.0565], ["Si", 0.8334, 0.0008, 0.0551], ["Si", 0.6664, 0.1666, 0.0552], ["Si", 0.8333, 0.4989, 0.0546], ["Si", 0.0, 0.8335, 0.0549], ["Si", 0.9988, 0.3323, 0.0551], ["C", 0.1667, 0.5, 0.0692], ["C", 0.3333, 0.8333, 0.0692], ["C", 0.1667, 1.0, 0.0692], ["C", 0.3333, 0.3333, 0.0692], ["C", 0.5, 0.6667, 0.0692], ["C", 0.5, 0.1667, 0.0692], ["C", 0.6667, 0.5, 0.0692], ["C", 0.8333, 0.8333, 0.0692], ["C", 0.6667, 1.0, 0.0692], ["C", 0.8333, 0.3333, 0.0692], ["C", 0.0, 0.6667, 0.0692], ["C", 0.0, 0.1667, 0.0692], ["Si", 0.1667, 0.5, 0.1109], ["Si", 0.3333, 0.8333, 0.1109], ["Si", 0.1667, 1.0, 0.1109], ["Si", 0.3333, 0.3333, 0.1109], ["Si", 0.5, 0.6667, 0.1109], ["Si", 0.5, 0.1667, 0.1109], ["Si", 0.6667, 0.5, 0.1109], ["Si", 0.8333, 0.8333, 0.1109], ["Si", 0.6667, 1.0, 0.1109], ["Si", 0.8333, 0.3333, 0.1109], ["Si", 0.0, 0.6667, 0.1109], ["Si", 0.0, 0.1667, 0.1109], ["C", 0.1667, 0.6667, 0.1248], ["C", 0.3333, 0.0, 0.1248], ["C", 0.1667, 0.1667, 0.1248], ["C", 0.3333, 0.5, 0.1248], ["C", 0.5, 0.8333, 0.1248], ["C", 0.5, 0.3333, 0.1248], ["C", 0.6667, 0.6667, 0.1248], ["C", 0.8333, 0.0, 0.1248], ["C", 0.6667, 0.1667, 0.1248], ["C", 0.8333, 0.5, 0.1248], ["C", 0.0, 0.8333, 0.1248], ["C", 0.0, 0.3333, 0.1248], ["Si", 0.1667, 0.6667, 0.1664], ["Si", 0.3333, 0.0, 0.1664], ["Si", 0.1667, 0.1667, 0.1664], ["Si", 0.3333, 0.5, 0.1664], ["Si", 0.5, 0.8333, 0.1664], ["Si", 0.5, 0.3333, 0.1664], ["Si", 0.6667, 0.6667, 0.1664], ["Si", 0.8333, 0.0, 0.1664], ["Si", 0.6667, 0.1667, 0.1664], ["Si", 0.8333, 0.5, 0.1664], ["Si", 0.0, 0.8333, 0.1664], ["Si", 0.0, 0.3333, 0.1664], ["C", 1.0, 0.5, 0.1801], ["C", 0.1667, 0.8333, 0.1801], ["C", 0.0, 0.0, 0.1801], ["C", 0.1667, 0.3333, 0.1801], ["C", 0.3333, 0.6667, 0.1801], ["C", 0.3333, 0.1667, 0.1801], ["C", 0.5, 0.5, 0.1801], ["C", 0.6667, 0.8333, 0.1801], ["C", 0.5, 1.0, 0.1801], ["C", 0.6667, 0.3333, 0.1801], ["C", 0.8333, 0.6667, 0.1801], ["C", 0.8333, 0.1667, 0.1801], ["Si", 1.0, 0.5, 0.2218], ["Si", 0.1667, 0.8333, 0.2218], ["Si", 0.0, 0.0, 0.2218], ["Si", 0.1667, 0.3333, 0.2218], ["Si", 0.3333, 0.6667, 0.2218], ["Si", 0.3333, 0.1667, 0.2218], ["Si", 0.5, 0.5, 0.2218], ["Si", 0.6667, 0.8333, 0.2218], ["Si", 0.5, 1.0, 0.2218], ["Si", 0.6667, 0.3333, 0.2218], ["Si", 0.8333, 0.6667, 0.2218], ["Si", 0.8333, 0.1667, 0.2218], ["C", 0.1667, 0.6667, 0.2357], ["C", 0.3333, 0.0, 0.2357], ["C", 0.1667, 0.1667, 0.2357], ["C", 0.3333, 0.5, 0.2357], ["C", 0.5, 0.8333, 0.2357], ["C", 0.5, 0.3333, 0.2357], ["C", 0.6667, 0.6667, 0.2357], ["C", 0.8333, 0.0, 0.2357], ["C", 0.6667, 0.1667, 0.2357], ["C", 0.8333, 0.5, 0.2357], ["C", 0.0, 0.8333, 0.2357], ["C", 0.0, 0.3333, 0.2357], ["H", 0.1667, 0.6667, 0.2593], ["H", 0.3333, 0.0, 0.2593], ["H", 0.1667, 0.1667, 0.2593], ["H", 0.3333, 0.5, 0.2593], ["H", 0.5, 0.8333, 0.2593], ["H", 0.5, 0.3333, 0.2593], ["H", 0.6667, 0.6667, 0.2593], ["H", 0.8333, 0.0, 0.2593], ["H", 0.6667, 0.1667, 0.2593], ["H", 0.8333, 0.5, 0.2593], ["H", 0.0, 0.8333, 0.2593], ["H", 0.0, 0.3333, 0.2593], ["B", 0.296, 0.4608, 0.7686], ["O", 0.2762, 0.3873, 0.7423], ["O", 0.7321, 0.1727, 0.7417], ["B", 0.0117, 0.2067, 0.8325], ["O", 0.0406, 0.7931, 0.7507], ["O", 0.566, 0.4638, 0.7499], ["O", 0.0275, 0.3069, 0.7303], ["O", 0.5049, 0.0198, 0.6372], ["O", 0.7642, 0.3937, 0.9035], ["B", 0.6596, 0.7483, 0.7372], ["O", 0.1427, 0.8886, 0.9132], ["O", 0.5256, 0.313, 0.8243], ["B", 0.3981, 0.2251, 0.8108], ["B", 0.4187, 0.6817, 0.827], ["B", 0.6843, 0.5734, 0.6529], ["B", 0.2982, 0.6688, 0.7781], ["O", 0.1867, 0.6855, 0.8461], ["O", 0.8111, 0.6542, 0.6384], ["O", 0.7024, 0.3779, 0.7134], ["B", 0.814, 0.1475, 0.8701], ["B", 0.9608, 0.6476, 0.7437], ["Y", 0.9726, 0.8788, 0.7106], ["B", 0.9025, 0.0666, 0.6534], ["O", 0.0855, 0.8083, 0.821], ["O", 0.7128, 0.5487, 0.8691], ["O", 0.4903, 0.9789, 0.9655], ["Y", 0.6229, 0.8851, 0.6865], ["O", 0.2049, 0.0526, 0.8737], ["O", 0.1767, 0.8771, 0.6395], ["O", 0.6206, 0.2983, 0.964], ["O", 0.6671, 0.7915, 0.9652], ["O", 0.3939, 0.9971, 0.7542], ["O", 0.0031, 0.5369, 0.6364], ["B", 0.4822, 0.2219, 0.9489], ["O", 0.1004, 0.1812, 0.851], ["O", 0.3143, 0.1385, 0.64], ["O", 0.3133, 0.6604, 0.6408], ["Y", 0.7458, 0.8849, 0.8107], ["O", 0.7516, 0.0429, 0.7805], ["B", 0.2337, 0.0076, 0.6538], ["O", 0.4843, 0.18, 0.9219], ["O", 0.1525, 0.3546, 0.9633], ["O", 0.981, 0.0112, 0.6393], ["O", 0.3684, 0.7087, 0.964], ["O", 0.5653, 0.879, 0.9295], ["O", 0.8532, 0.1487, 0.6382], ["O", 0.3975, 0.21, 0.709], ["B", 0.1617, 0.3479, 0.7225], ["O", 0.6918, 0.5493, 0.682], ["B", 0.666, 0.6516, 0.963], ["B", 0.5999, 0.1409, 0.6529], ["B", 0.1494, 0.3653, 0.6674], ["O", 0.9117, 0.2396, 0.8922], ["O", 0.3841, 0.2054, 0.7812], ["O", 0.1641, 0.0634, 0.731], ["O", 0.3185, 0.5682, 0.844], ["O", 0.8478, 0.7607, 0.8365], ["B", 0.807, 0.607, 0.8427], ["O", 0.8832, 0.0528, 0.6828], ["O", 0.0986, 0.4323, 0.9188], ["O", 0.0221, 0.4869, 0.9632], ["Y", 0.9232, 0.3316, 0.7761], ["B", 0.2147, 0.8582, 0.9345], ["O", 0.9798, 0.9372, 0.8008], ["O", 0.6388, 0.1133, 0.6793], ["B", 0.9701, 0.8347, 0.8196], ["O", 0.422, 0.5075, 0.7838], ["O", 0.8103, 0.9365, 0.9248], ["B", 0.1372, 0.0007, 0.9004], ["Y", 0.56, 0.2447, 0.7492], ["B", 0.0346, 0.3734, 0.8927], ["B", 0.7953, 0.5118, 0.6997], ["O", 0.3562, 0.1865, 0.9645], ["O", 0.7795, 0.8682, 0.7275], ["O", 0.0442, 0.2754, 0.8068], ["O", 0.0888, 0.4462, 0.867], ["O", 0.4011, 0.8028, 0.6842], ["O", 0.7453, 0.5281, 0.816], ["Y", 0.1911, 0.9836, 0.7775], ["B", 0.0876, 0.4209, 0.9485], ["O", 0.2693, 0.1376, 0.8255], ["O", 0.5514, 0.6707, 0.7173], ["O", 0.563, 0.9191, 0.7436], ["O", 0.8938, 0.4895, 0.6821], ["O", 0.5447, 0.5124, 0.6411], ["Y", 0.8419, 0.2747, 0.6989], ["B", 0.2887, 0.7108, 0.6682], ["O", 0.3742, 0.7337, 0.8025], ["O", 0.1885, 0.3355, 0.6411], ["O", 0.0526, 0.051, 0.912], ["O", 0.2197, 0.3572, 0.6933], ["B", 0.6848, 0.0426, 0.7557], ["O", 0.6472, 0.7032, 0.7671], ["B", 0.6607, 0.3835, 0.8104], ["O", 0.1632, 0.8389, 0.9632], ["B", 0.261, 0.0995, 0.7085], ["O", 0.7976, 0.6625, 0.9643], ["O", 0.3151, 0.7459, 0.7532], ["O", 0.1505, 0.6546, 0.6785], ["B", 0.0684, 0.6953, 0.8401], ["O", 0.5354, 0.5307, 0.9652], ["O", 0.2087, 0.5167, 0.7755], ["B", 0.7404, 0.4705, 0.8866], ["B", 0.6814, 0.8762, 0.9386], ["Y", 0.4756, 0.4424, 0.7048], ["O", 0.8131, 0.1605, 0.9624], ["O", 0.9906, 0.9976, 0.9627], ["B", 0.193, 0.1294, 0.8511], ["O", 0.6646, 0.8367, 0.6412], ["O", 0.6775, 0.0772, 0.8781], ["O", 0.5587, 0.7477, 0.8327], ["O", 0.8646, 0.1379, 0.8421], ["B", 0.4215, 0.8891, 0.75], ["B", 0.4292, 0.844, 0.9471], ["B", 0.1966, 0.5649, 0.8535], ["O", 0.3278, 0.8428, 0.9267], ["B", 0.5478, 0.552, 0.768], ["O", 0.8742, 0.6388, 0.7185], ["B", 0.0275, 0.5342, 0.6665], ["B", 0.9531, 0.9954, 0.9341], ["O", 0.7016, 0.3141, 0.7906], ["Y", 0.6768, 0.159, 0.9222], ["O", 0.0438, 0.3963, 0.6716], ["O", 0.6541, 0.2805, 0.6405], ["O", 0.937, 0.602, 0.8506], ["O", 0.9576, 0.5332, 0.7559], ["O", 0.1992, 0.0045, 0.6836]]}, "definitions": "The barrier for holes is the channel's valence edge less the insulator's, and that for electrons is the insulator's conduction edge less the channel's. By our own rule, the glass's valence edge passes over one filled level for every 20 anions, which in oxides usually puts it 0.2 to 0.7 eV under the highest, and with nitrogen can put it further. Its conduction edge passes over up to as many empty levels that are spread over fewer than ten atoms.", "run_times": ["r²SCAN and HSE06 on the channel's crystal (8 atoms): 8 s on 16 vCPUs (Intel Xeon).", "melt, quench and vibrations of the glass with PET-MAD, 6 runs (125 atoms): 1,165 to 4,901 s each on 4 vCPUs (AMD EPYC, Intel Xeon).", "r²SCAN relaxation of the glass in the DFT code, 6 runs (125 atoms): 415 to 744 s each on 16 vCPUs (AMD EPYC, Intel Xeon).", "levels of the glass in the DFT code, once with HSE06 and twice with dielectric-dependent PBE0, 6 runs (125 atoms): 225 to 675 s each on 16 vCPUs (AMD EPYC, Intel Xeon).", "melt and quench of the insulator on the channel with PET-MAD, 10 runs (295 atoms): 1,354 to 3,001 s each on 16 vCPUs (AMD EPYC, Intel Xeon).", "r²SCAN relaxation of the stack in the DFT code, 10 runs (391 atoms): 212 to 540 s each on 16 vCPUs (Intel Xeon)."]}